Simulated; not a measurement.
{"title": "First ligand exchange, on Si(100)-(2×1), with one NH₂ and one H on each dimer, and every NH₂ on the same side of the row: InMe₃ binds at N–H and loses Me as CH₄", "sort": "first ligand exchange", "process": "Steps of this sort occur in a precursor's half-cycle of atomic layer deposition. These molecules and this surface are one of many combinations that were calculated for comparison, and need not be a working process.", "equation": "N–H* + InMe₃ → N–InMe₂* + CH₄", "notation": "A star marks what is bound to the surface. Me is methyl.", "surface": "Si(100)-(2×1), with one NH₂ and one H on each dimer, and every NH₂ on the same side of the row", "molecules": ["InMe₃, trimethylindium (TMIn)", "CH₄, methane"], "series": [{"series": "on several surfaces: InMe₃ binds at X–H and loses Me as CH₄", "what_changes": "the surface", "here": "Si(100)-(2×1), with one NH₂ and one H on each dimer, and every NH₂ on the same side of the row"}, {"series": "on Si(100)-(2×1), with one NH₂ and one H on each dimer, and every NH₂ on the same side of the row: MMe₃ binds at N–H and loses Me as CH₄", "what_changes": "the central atom M", "here": "In"}], "method": {"slab": "The slab was cut from the bulk crystal, with 7 atomic layers and an H-capped back. The lowest 2 layers and their H are held. The top's arrangement is the lowest in DFT of several that annealing with the learned potential PET-MAD-S proposed. The cell has r²SCAN+rVV10's own lattice constants. For this record DFT relaxed all but the 32 held atoms of the slab's 88 (Si₅₆N₄H₂₈), in a periodic cell of 10.87 by 10.87 Å at 90° (1.18 nm²) that is 27.5 Å high.", "dft": "Plane-wave PAW DFT in our DFT code, with a cutoff of 510 eV (around which the plane waves fade out), a 2×2 mesh of k-points shifted from Γ by 0.5 and 0.5 of a step, Gaussian smearing of 0.01 eV and a dipole correction. Each gas is one molecule in a box, at the same cutoff. Structures were converged on r²SCAN+rVV10's own forces, to 0.03 eV/Å unless a doubt says otherwise, by our optimiser, in which a learned potential only chooses the next point. Each energy is then a single point with a search for lower electronic states, magnetic ones included. The values in HSE06-D3(BJ), rev-vdW-DF2, RPBE and ωB97M-V are such single points on r²SCAN+rVV10's structures, and not those methods' own minima or saddles. RPBE has no dispersion term, so can put a state that dispersion binds, as it does a large adsorbed molecule, far too high.", "search": "Paths were searched with the potential PET-MAD (PET-MAD-S 1.6, learned from r²SCAN without spin), with D3(BJ) added. From 4 choices of reacting atoms it relaxed 224 poses with the bonds half made, tried to climb from 32 of them to saddles, and drove the bonds from 20 other starts, and found 51 paths, repeats included. The choices were of these sorts: at an NH₂ bonded to one Si, with that group's own hydrogen; at an NH₂ bonded to one Si, with that group's own hydrogen, from a start that also touches an NH₂ bonded to one Si. A second learned potential made 171 further searches for saddles and relaxed 200 poses of the adsorbed gas. The path that is given began as the second potential's proposal. 7 of the lowest paths were then tried in DFT. The record gives one that runs downhill from the gas if there is one, and otherwise the lowest, preferring those without side reactions. Each saddle has a negative curvature in DFT, and was followed down on both sides. A lower path, or another reaction altogether, may exist. Any barrier between the gas and the path's start wasn't searched for in DFT.", "clusters": "A value “on a cluster” is the slab's in ωB97M-V, plus the named method's less ωB97M-V's on C3H19InN2Si3, which is cut from each structure around the reacting atoms, with H on its 6 cut bonds. A gas is its own cluster. Those runs are our DFT code's, all-electron and scalar-relativistic, with the functionals in x2c-TZVPPall with added diffuse functions, and with no counterpoise correction. CCSD(T) is on restricted Hartree–Fock orbitals, with a frozen core and frozen natural orbitals, in x2c-TZVPPall, and MP2 adds the step to x2c-QZVPPall with diffuse functions, without extrapolating. Whatever the cluster leaves out, such as most of a molecule's binding by dispersion, stays the hybrid's. As a test of the cut, the change from r²SCAN+rVV10 to ωB97M-V in the barrier differs by 0.01 eV between cluster and slab, or 1% of that value.", "zero_point_terms": "They are harmonic, from the vibrations of 15 atoms at and around the reacting bonds, with all the others held. Each is for r²SCAN+rVV10's own states, and needn't suit a method whose value is between others. None is given for a value whose free molecule isn't wholly among those atoms.", "warnings": "The optimiser's points go through the program's interface for dynamics, which can warn of a trajectory's energy whenever the search jumps to an unrelated structure. A real change of electronic state at a given structure shows against its single point, and is then listed as a doubt."}, "known_errors": ["This sort of step missed our check against measurements. Against 4 measured apparent activation energies, of silanes with silica's OH and of water with Al–CH₃, with zero-point terms added, r²SCAN+rVV10 was off by 0.27 eV on average (31% of their mean size), and too low in 2. On the same structures the error was 0.26 eV (30%) in HSE06-D3(BJ), 0.28 eV (33%) in rev-vdW-DF2, 0.48 eV (56%) in RPBE. Of 5 differences over 0.3 eV between those cases, r²SCAN+rVV10 had the right sign in 3, and was off by 0.45 eV (55%) on average. One reference was measured in supercritical CO₂, and one is our slope through two measured rates. No barrier of a metal precursor, or on a nitride, was checked. As a rough test of energies, one molecule's ligand exchanges in r²SCAN+rVV10 released this share of a whole cycle's measured heat, which includes the film's condensation: 72% for Al₂O₃.", "In 97 random steps of this kind, searched with one potential, a second search with twice the tries found a path more than 0.1 eV lower, or one with no barrier, in 16, where barriers averaged 0.9 eV. Three slower ones hadn't ended, and neither search can find a mechanism that wasn't among its routes.", "On our structures, mostly of non-metals, VASP's single points repeated 133 of r²SCAN+rVV10's barriers to 0.008 eV on average (1% of their mean size), and 159 reaction energies to 0.012 eV (1%). A finer k-mesh moved such values by under 0.01 eV on average (under 1%), and by 0.17 eV at most.", "Energies are electronic ones, extrapolated to no smearing, with no zero-point, thermal or entropy terms and no spin–orbit coupling. They hold for this slab and coverage, and the slab's size wasn't varied for this case."], "reacting_bonds": {"site_and_mechanism": "at an NH₂ bonded to one Si, with that group's own hydrogen, from a start that also touches an NH₂ bonded to one Si", "bonds_to_form": ["H84–C90", "In89–N83"], "bonds_to_break": ["N83–H84", "In89–C90"], "pairs_that_the_search_drew_together": ["In89–N86"]}, "outcome": "One saddle was found on the path.", "values": [{"quantity": "barrier", "definition": "The energy of the saddle less that of the adsorbed complex. The path itself starts 0.06 eV above the latter, and no barrier between those two was calculated.", "eV": {"r²SCAN+rVV10": 0.99, "CCSD(T) on a cluster": 1.23, "HSE06-D3(BJ)": 1.09, "rev-vdW-DF2": 0.97, "RPBE": 0.92, "ωB97M-V": 1.24}, "agreement": "The slab's 4 methods with dispersion span 0.27 eV, or 27% of r²SCAN+rVV10's value.", "zero_point_term_to_add_eV": {"r²SCAN+rVV10": -0.15}}, {"quantity": "saddle's energy from the gas", "definition": "The energy of the saddle less that of the reactants apart. It's negative where the saddle lies below the gas's level.", "eV": {"r²SCAN+rVV10": 0.01, "CCSD(T) on a cluster": 0.22, "HSE06-D3(BJ)": 0.07, "rev-vdW-DF2": 0.13, "RPBE": 0.93, "ωB97M-V": 0.24}, "agreement": "The slab's 4 methods with dispersion agree on the sign, and span 0.23 eV."}, {"quantity": "reverse barrier", "definition": "The energy of the saddle less that of the path's end.", "eV": {"r²SCAN+rVV10": 1.64, "CCSD(T) on a cluster": 1.89, "HSE06-D3(BJ)": 1.73, "rev-vdW-DF2": 1.64, "RPBE": 1.69, "ωB97M-V": 1.84}, "agreement": "The slab's 4 methods with dispersion span 0.20 eV, or 12% of r²SCAN+rVV10's value.", "zero_point_term_to_add_eV": {"r²SCAN+rVV10": -0.13}}, {"quantity": "adsorption energy", "definition": "The energy of the adsorbed complex less that of the reactants apart. It's negative where the gas binds, before it reacts. Only places near the reacting sites were searched.", "eV": {"r²SCAN+rVV10": -0.98, "CCSD(T) on a cluster": -1.01, "HSE06-D3(BJ)": -1.02, "rev-vdW-DF2": -0.84, "RPBE": 0.02, "ωB97M-V": -1.0}, "agreement": "The slab's 4 methods with dispersion agree on the sign, and span 0.18 eV, or 18% of r²SCAN+rVV10's value."}, {"quantity": "reaction energy", "definition": "The energy of the products apart less that of the reactants apart. It's negative where the step releases energy. The surface after was relaxed from this path's end, and may not be in its lowest form.", "eV": {"r²SCAN+rVV10": -1.47, "CCSD(T) on a cluster": -1.49, "HSE06-D3(BJ)": -1.46, "rev-vdW-DF2": -1.35, "RPBE": -0.83, "ωB97M-V": -1.41}, "agreement": "The slab's 4 methods with dispersion agree on the sign, and span 0.12 eV, or 8% of r²SCAN+rVV10's value. RPBE, without dispersion, has the same sign as r²SCAN+rVV10."}, {"quantity": "reaction energy before anything leaves", "definition": "The energy of the path's end less that of the reactants apart.", "eV": {"r²SCAN+rVV10": -1.63, "CCSD(T) on a cluster": -1.67, "HSE06-D3(BJ)": -1.66, "rev-vdW-DF2": -1.51, "RPBE": -0.76, "ωB97M-V": -1.59}, "agreement": "The slab's 4 methods with dispersion agree on the sign, and span 0.15 eV, or 9% of r²SCAN+rVV10's value. RPBE, without dispersion, has the same sign as r²SCAN+rVV10."}, {"quantity": "desorption energy of what leaves", "definition": "The energy of the products apart less that of the path's end. It includes the surface's relaxation afterwards, and no barrier to it was searched for.", "eV": {"r²SCAN+rVV10": 0.16, "CCSD(T) on a cluster": 0.18, "HSE06-D3(BJ)": 0.2, "rev-vdW-DF2": 0.16, "RPBE": -0.07, "ωB97M-V": 0.18}, "agreement": "The slab's 4 methods with dispersion agree on the sign, and span 0.04 eV, or 25% of r²SCAN+rVV10's value. RPBE, without dispersion, has the opposite sign to r²SCAN+rVV10.", "zero_point_term_to_add_eV": {"r²SCAN+rVV10": -0.04}}], "rate_constants": {"about": "log₁₀ of rates in s⁻¹ over one saddle at one site, by harmonic transition-state theory. Each takes its method's energies, and r²SCAN+rVV10's quantum vibrations of the atoms that the zero-point terms cover, with those under 50 cm⁻¹ raised to that. The spread is that of the methods with dispersion. It isn't the whole error, since tunnelling, other paths, anharmonic motion and the other atoms' entropy are left out. None is given where a barrier is too low for the theory, or from a molecule that the method binds by under 3kT. They haven't been checked against measurements, and aren't rates of growth or etching.", "tables": [{"of": "From the adsorbed complex over the saddle. The molecule can desorb instead, so this doesn't rank gases by how readily they react.", "rates": [{"celsius": 100, "log10_per_second": {"r²SCAN+rVV10": 1.1, "CCSD(T) on a cluster": -2.2, "HSE06-D3(BJ)": -0.2, "rev-vdW-DF2": 1.4, "RPBE": null, "ωB97M-V": -2.2}, "spread_in_decades": 3.6}, {"celsius": 200, "log10_per_second": {"r²SCAN+rVV10": 3.6, "CCSD(T) on a cluster": 1.0, "HSE06-D3(BJ)": 2.5, "rev-vdW-DF2": 3.8, "RPBE": null, "ωB97M-V": 0.9}, "spread_in_decades": 2.9}, {"celsius": 300, "log10_per_second": {"r²SCAN+rVV10": 5.2, "CCSD(T) on a cluster": 3.0, "HSE06-D3(BJ)": 4.3, "rev-vdW-DF2": 5.4, "RPBE": null, "ωB97M-V": 3.0}, "spread_in_decades": 2.4}, {"celsius": 400, "log10_per_second": {"r²SCAN+rVV10": 6.3, "CCSD(T) on a cluster": 4.5, "HSE06-D3(BJ)": 5.6, "rev-vdW-DF2": 6.5, "RPBE": null, "ωB97M-V": 4.4}, "spread_in_decades": 2.1}]}, {"of": "Backwards from the path's end over the saddle. The molecule can desorb instead, so this doesn't rank gases by how readily they react.", "rates": [{"celsius": 100, "log10_per_second": {"r²SCAN+rVV10": -9.0, "CCSD(T) on a cluster": -12.4, "HSE06-D3(BJ)": -10.2, "rev-vdW-DF2": -8.9, "RPBE": null, "ωB97M-V": -11.7}, "spread_in_decades": 3.5}, {"celsius": 200, "log10_per_second": {"r²SCAN+rVV10": -4.7, "CCSD(T) on a cluster": -7.4, "HSE06-D3(BJ)": -5.6, "rev-vdW-DF2": -4.7, "RPBE": null, "ωB97M-V": -6.8}, "spread_in_decades": 2.7}, {"celsius": 300, "log10_per_second": {"r²SCAN+rVV10": null, "CCSD(T) on a cluster": null, "HSE06-D3(BJ)": -2.7, "rev-vdW-DF2": null, "RPBE": null, "ωB97M-V": null}}]}]}, "notes": ["A separate search over sites and conformers found no product of this equation alone that lies more than 0.05 eV below this path's."], "states": {"about": "All of these are r²SCAN+rVV10's, unless a key names another method. An atom's number is its place in the cell, and a bonded neighbour is any atom within about 1.3 times the sum of the covalent radii, which at a saddle can be a mere contact. Energies count from the surface before the step, with any arriving gas far away. An imaginary wavenumber is from DFT's curvature along a direction that the optimiser's model gave, so its size is a lower limit. Stiff vibrations are the harmonic ones above 1300 cm⁻¹, of the atoms around the reacting bonds alone. Bader's charges are left out where their basins were doubtful, and on a slab with covalent bonds between like atoms, where their signs can mislead. Löwdin's are on another scale, and are too positive by the electrons that their orbitals miss, as their mean shows. A slab's gap and edges are those of the whole thin slab at its k-points, surface states and underside included, so they aren't the material's own. Those points omit Γ, so they can overstate even the slab's gap, and serve only to compare states. Where a molecule has no bound empty level, its LUMO is a state of its box. The dipole is the whole cell's, and is positive where its positive end is on top.", "in_order": [{"state": "the surface before the step", "is": "a minimum", "lengths_Å": {"N83–H84": 1.01}, "stiff_vibrations_per_cm": [1574, 1576, 3500, 3501, 3592, 3592], "bonded_neighbours_Å": {"N83": "H85 1.01, H84 1.01, Si55 1.74", "H84": "N83 1.01", "N86": "H88 1.01, H87 1.01, Si56 1.74"}, "loewdin_charges_e": {"N83": -0.86, "H84": 0.33, "N86": -0.86, "mean of all atoms": 0.04}, "gap_eV": {"r²SCAN+rVV10": 1.51, "HSE06-D3(BJ)": 1.96}, "band_edges_from_the_vacuum_eV": {"r²SCAN+rVV10": {"highest_filled": -4.52, "lowest_empty": -3.01}, "HSE06-D3(BJ)": {"highest_filled": -4.82, "lowest_empty": -2.85}}, "dipole_e_Å": 0.43}, {"state": "the arriving gas", "is": "a molecule of InC₃H₉", "lengths_Å": {"In89–C90": 2.17}, "stiff_vibrations_per_cm": [1450, 1453, 3032, 3106, 3128], "bonded_neighbours_Å": {"In89": "C90 2.17, C94 2.17, C98 2.17", "C90": "H93 1.09, H92 1.09, H91 1.09, In89 2.17"}, "loewdin_charges_e": {"In89": 1.01, "C90": -0.81, "mean of all atoms": 0.03}, "homo_lumo_gap_eV": {"r²SCAN+rVV10": 4.75, "HSE06-D3(BJ)": 5.39}}, {"state": "the adsorbed complex", "is": "a minimum off the path, the lowest that was found with the gas whole, which may lie at another site", "energy_eV": -0.98, "lengths_Å": {"In89–C90": 2.2, "In89–N86": 2.39, "In89–H88": 2.72}, "bonded_neighbours_Å": {"N86": "H88 1.02, H87 1.03, Si56 1.80, In89 2.39", "H88": "N86 1.02", "In89": "C94 2.18, C98 2.19, C90 2.20, N86 2.39", "C90": "H93 1.09, H92 1.09, H91 1.09, In89 2.20"}, "loewdin_charges_e": {"N86": -0.77, "H88": 0.33, "In89": 0.88, "C90": -0.81, "mean of all atoms": 0.04}, "gap_eV": {"r²SCAN+rVV10": 1.54, "HSE06-D3(BJ)": 1.98}, "dipole_e_Å": 0.07}, {"state": "the path's start", "is": "a minimum", "energy_eV": -0.92, "lengths_Å": {"H84–C90": 3.97, "In89–N83": 2.42, "N83–H84": 1.02, "In89–C90": 2.19, "In89–N86": 4.41}}, {"state": "the saddle", "is": "a saddle", "energy_eV": 0.01, "lengths_Å": {"H84–C90": 1.51, "In89–N83": 2.31, "N83–H84": 1.22, "In89–C90": 2.55, "In89–N86": 2.73}, "angles_deg": {"N83–H84–C90": 168, "In89–C90–H84": 57, "H84–N83–In89": 67, "C90–In89–N83": 68}, "imaginary_wavenumber_per_cm": 1131, "bonded_neighbours_Å": {"N83": "H85 1.02, H84 1.22, Si55 1.74, In89 2.31", "H84": "N83 1.22, In89 2.15", "N86": "H88 1.02, H87 1.02, Si56 1.78", "In89": "H84 2.15, C98 2.15, C94 2.16, C90 2.55, N83 2.31", "C90": "H93 1.10, H92 1.10, H91 1.10, In89 2.55"}, "loewdin_charges_e": {"N83": -0.85, "H84": 0.28, "N86": -0.79, "In89": 0.98, "C90": -0.84, "mean of all atoms": 0.04}, "gap_eV": {"r²SCAN+rVV10": 1.48, "HSE06-D3(BJ)": 1.94}, "dipole_e_Å": 0.18}, {"state": "the path's end", "is": "a minimum", "energy_eV": -1.63, "lengths_Å": {"H84–C90": 1.09, "In89–N83": 2.14, "N83–H84": 2.67, "In89–C90": 4.31, "In89–N86": 2.42}, "bonded_neighbours_Å": {"N83": "H85 1.02, Si55 1.70, In89 2.14", "H84": "C90 1.09", "N86": "H88 1.02, H87 1.02, Si56 1.81, In89 2.42", "In89": "N83 2.14, N86 2.42, C98 2.16, C94 2.17", "C90": "H92 1.09, H91 1.09, H93 1.09, H84 1.09"}, "loewdin_charges_e": {"N83": -0.93, "H84": 0.19, "N86": -0.77, "In89": 0.95, "C90": -0.65, "mean of all atoms": 0.04}, "gap_eV": {"r²SCAN+rVV10": 1.43, "HSE06-D3(BJ)": 1.89}, "dipole_e_Å": 0.32}, {"state": "the surface after the step", "is": "a minimum", "lengths_Å": {"In89–N83": 2.14, "In89–N86": 2.44}, "stiff_vibrations_per_cm": [1577, 3427, 3495, 3497], "bonded_neighbours_Å": {"N83": "H85 1.02, Si55 1.71, In89 2.14", "N86": "H88 1.02, H87 1.02, Si56 1.81, In89 2.44", "In89": "N83 2.14, N86 2.44, C98 2.16, C94 2.17"}, "loewdin_charges_e": {"N83": -0.93, "N86": -0.77, "In89": 0.96, "mean of all atoms": 0.04}, "gap_eV": {"r²SCAN+rVV10": 1.44, "HSE06-D3(BJ)": 1.89}, "band_edges_from_the_vacuum_eV": {"r²SCAN+rVV10": {"highest_filled": -4.64, "lowest_empty": -3.2}, "HSE06-D3(BJ)": {"highest_filled": -4.95, "lowest_empty": -3.05}}, "dipole_e_Å": 0.32}, {"state": "the leaving gas", "is": "a molecule of CH₄", "lengths_Å": {"H84–C90": 1.09}, "bonded_neighbours_Å": {"H84": "C90 1.09", "C90": "H84 1.09, H91 1.09, H93 1.09, H92 1.09"}, "loewdin_charges_e": {"H84": 0.21, "C90": -0.65, "mean of all atoms": 0.04}, "homo_lumo_gap_eV": {"r²SCAN+rVV10": 9.74, "HSE06-D3(BJ)": 10.18}}]}, "structures": {"about": "Positions in Å of the reacting groups and the atoms that hold them, with the vacuum along +z. The slab is periodic in its plane, so two bonded atoms may be printed a cell apart. The minima and saddles are r²SCAN+rVV10's.", "the path's start": "Si55 8.69 -0.48 14.93; Si56 11.33 2.19 14.96; N83 8.35 0.15 16.58; H84 7.39 0.45 16.70; H85 8.94 0.97 16.74; N86 10.72 2.46 16.58; H87 11.38 2.35 17.34; H88 10.19 3.31 16.72; In89 8.87 -0.96 18.67; C90 8.51 -3.06 18.19; H91 9.40 -3.66 18.41; H92 8.33 -3.17 17.11; H93 7.66 -3.50 18.73; C94 7.33 0.16 19.75; H95 7.36 -0.07 20.81; H96 6.33 -0.10 19.39; H97 7.48 1.23 19.63; C98 10.97 -0.35 18.73; H99 11.58 -1.13 19.19; H100 11.34 -0.20 17.72; H101 11.11 0.57 19.29", "the saddle": "Si55 8.64 -0.48 14.97; Si56 11.35 2.18 14.96; N83 8.26 0.06 16.58; H84 8.15 -0.65 17.57; H85 7.49 0.72 16.59; N86 10.81 2.50 16.62; H87 11.55 2.89 17.20; H88 10.04 3.16 16.66; In89 9.68 0.67 18.30; C90 8.20 -1.31 18.93; H91 8.67 -1.17 19.91; H92 8.49 -2.32 18.61; H93 7.12 -1.29 19.12; C94 8.64 2.35 19.18; H95 8.03 2.03 20.02; H96 7.99 2.80 18.43; H97 9.34 3.11 19.53; C98 11.55 -0.36 18.49; H99 11.50 -1.01 19.37; H100 11.75 -0.97 17.61; H101 12.38 0.34 18.62", "the path's end": "Si55 8.64 -0.47 15.04; Si56 11.35 2.19 14.89; N83 8.29 0.02 16.64; H84 8.38 -2.23 18.07; H85 7.36 0.43 16.73; N86 10.80 2.61 16.56; H87 11.57 2.98 17.11; H88 10.10 3.35 16.52; In89 9.65 1.00 17.96; C90 8.43 -3.05 18.80; H91 9.17 -2.80 19.56; H92 8.71 -3.97 18.30; H93 7.46 -3.19 19.28; C94 8.50 2.50 19.01; H95 7.83 2.05 19.75; H96 7.89 3.06 18.30; H97 9.15 3.21 19.53; C98 11.33 -0.24 18.52; H99 11.04 -0.88 19.36; H100 11.63 -0.88 17.70; H101 12.18 0.37 18.82"}, "run_times": ["search for the step's paths with the learned potential PET-MAD and D3(BJ) (101 atoms): 3,347 s on 16 vCPUs (AMD EPYC).", "first guesses at the step's saddles with the learned potential PET-MAD and D3(BJ) (101 atoms): 350 s on 16 vCPUs (AMD EPYC).", "searches for saddles and their ends with a learned potential, and not DFT, 3 runs (101 atoms): 33 to 123 s each on one shared H100.", "turning groups about their bonds, with no energies: 5 s on 4 vCPUs (AMD EPYC).", "relaxations with a learned potential, and not DFT, 2 runs (96 to 101 atoms): 31 s each on one shared H100.", "checks of the proposed structures with the learned potential PET-MAD and D3(BJ), 2 runs (101 atoms): 34 to 186 s each on 8 vCPUs (AMD EPYC, Intel Xeon).", "r²SCAN+rVV10 relaxation in our DFT code, with the learned potential PET-MAD choosing the steps, 11 runs (88 to 101 atoms): 31 to 342 s each on 16 vCPUs (AMD EPYC, Intel Xeon).", "r²SCAN+rVV10 single point in our DFT code, with a search for lower electronic states, 14 runs (88 to 101 atoms): 48 to 235 s each on 16 vCPUs (AMD EPYC, Intel Xeon).", "r²SCAN+rVV10 relaxation of a molecule in our DFT code, with the learned potential PET-MAD choosing the steps, 3 runs (5 to 13 atoms): 16 to 19 s each on 8 vCPUs (AMD EPYC, Intel Xeon).", "r²SCAN+rVV10 single point of a molecule in our DFT code, with a search for lower electronic states, 3 runs (5 to 13 atoms): 22 s each on 8 vCPUs (AMD EPYC, Intel Xeon).", "r²SCAN+rVV10 search for saddles and their ends in our DFT code, with the learned potential PET-MAD choosing the steps (101 atoms): 1,016 s on 16 vCPUs (AMD EPYC).", "search for the lowest product with the learned potential PET-MAD and D3(BJ) (101 atoms): 411 s on 16 vCPUs (AMD EPYC).", "rev-vdW-DF2 single point of a molecule in our DFT code, with a search for lower electronic states, 2 runs (5 to 13 atoms): 27 to 30 s each on 8 vCPUs (AMD EPYC, Intel Xeon).", "RPBE single point of a molecule in our DFT code, with a search for lower electronic states, 2 runs (5 to 13 atoms): 11 to 18 s each on 8 vCPUs (AMD EPYC, Intel Xeon).", "HSE06-D3(BJ) single point of a molecule in our DFT code, with a search for lower electronic states, 2 runs (5 to 13 atoms): 28 to 39 s each on 8 vCPUs (AMD EPYC, Intel Xeon).", "ωB97M-V single point of a molecule in our DFT code, with a search for lower electronic states, 2 runs (5 to 13 atoms): 56 to 93 s each on 8 vCPUs (AMD EPYC, Intel Xeon).", "rev-vdW-DF2 single point in our DFT code, with a search for lower electronic states (88 atoms): 64 s on 16 vCPUs (Intel Xeon).", "RPBE single point in our DFT code, with a search for lower electronic states (88 atoms): 39 s on 16 vCPUs (AMD EPYC).", "HSE06-D3(BJ) single point in our DFT code, with a search for lower electronic states (88 atoms): 17 s on one H200.", "ωB97M-V single point in our DFT code, with a search for lower electronic states (88 atoms): 31 s on one H200.", "rev-vdW-DF2 single points on 4 structures in our DFT code, with a search for lower electronic states (101 atoms): 296 s on 16 vCPUs (Intel Xeon).", "RPBE single points on 4 structures in our DFT code, with a search for lower electronic states (101 atoms): 428 s on 16 vCPUs (AMD EPYC).", "HSE06-D3(BJ) single points on 4 structures in our DFT code, with a search for lower electronic states (101 atoms): 68 s on one H100.", "ωB97M-V single points on 4 structures in our DFT code, with a search for lower electronic states (101 atoms): 193 s on one H100.", "r²SCAN+rVV10 force constants by finite differences in our DFT code, 5 runs (88 to 101 atoms): 457 to 1,712 s each on 16 vCPUs (AMD EPYC, Intel Xeon).", "r²SCAN+rVV10 force constants by finite differences in our DFT code, 2 runs (5 to 13 atoms): 105 to 259 s each on 8 vCPUs (Intel Xeon).", "single points of a molecule or a capped cluster in HSE06-D3(BJ), ωB97M-V, r²SCAN+rVV10, in a triple-zeta basis, in our DFT code, 7 runs (5 to 28 atoms): 4 to 48 s each on 8 vCPUs (AMD EPYC, Intel Xeon).", "CCSD(T) of a molecule or a capped cluster in a triple-zeta basis, with MP2 in a quadruple-zeta one, in our DFT code, 3 runs (5 to 15 atoms): 7 to 56 s each on 8 vCPUs (Intel Xeon).", "CCSD(T) of a molecule or a capped cluster in a triple-zeta basis, with MP2 in a quadruple-zeta one, in our DFT code, 3 runs (28 atoms): 169 to 372 s each on 32 vCPUs (AMD EPYC, Intel Xeon).", "CCSD(T) of a molecule or a capped cluster in a triple-zeta basis, with MP2 in a quadruple-zeta one, in our DFT code (23 atoms): 325 s on 16 vCPUs (Intel Xeon)."]}